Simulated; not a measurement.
{"series": "Cu adatoms at steps of Pd", "what_changes": "the step", "about": "These values are gathered from the members' own records, and the series may have further members that aren't given here. A pair of members is compared in the methods that have both. The methods disagree on it if two put it in opposite orders, each by more than any stated margin, and it's otherwise too close to tell if one is within that margin. Signs are counted likewise. A percentage is null where the mean size is within the margin. Agreement between methods doesn't show that they're right.", "quantities": [{"quantity": "barrier for hopping along the step's foot, in eV", "methods_and_checks": ["Plane-wave PAW in the DFT code. Sites and paths were searched on a learned potential that was corrected to each member's first method, and were converged in every semilocal one, while any hybrid's values are single points. The steps lie only four to six rows apart, and wider terraces weren't tried. That, the slab's thinness and its k-mesh can each move a small value by a large part of itself. A barrier for hopping is the highest saddle on the lowest route that was found from the adatom's lowest site to a copy of it, less that site's energy. Against 5 measured barriers along steps, r²SCAN+rVV10's median error is 35% (0.27 eV), and against 10 measured Ehrlich–Schwoebel barriers it is 0.15 eV (120% of their mean size), with 0.68 eV the worst. PBEsol's are 39% and 136%, and RPBE's 30% and 98%. Always guessing the median measured value would err by 18% and 0.05 eV (44%), so both miss our marks. It was noticed afterwards that one measured descent probably counts from a trap at the step's brink. Counted so, r²SCAN+rVV10's median error falls to 0.10 eV (85%), which still misses. Real steps have kinks, at which descent can be easier."], "members": [{"member": "a B step (with a triangular microfacet) of Pd(111)", "note": "Its own record lists a doubt.", "PBEsol": 0.368, "r²SCAN+rVV10": 0.376, "RPBE": 0.302}, {"member": "a close-packed step of Pd(100)", "note": "Its own record lists a doubt.", "PBEsol": 0.523, "r²SCAN+rVV10": 0.526, "RPBE": 0.431}, {"member": "an A step (with a square microfacet) of Pd(111)", "note": "Its own record lists a doubt.", "PBEsol": 0.497, "r²SCAN+rVV10": 0.463, "RPBE": 0.402}], "agreement": {"margin": 0.02, "all methods": {"on_each_member's_sign": {"agree": 3, "disagree": 0}, "on_each_pair's_order": {"agree": 3, "disagree": 0}}, "r²SCAN+rVV10 against PBEsol": {"on_each_member's_sign": {"agree": 3, "disagree": 0}, "on_each_pair's_order": {"agree": 3, "disagree": 0}, "mean_difference": -0.00767, "mean_absolute_difference_as_percent_of_the_mean_size": 3.2, "mean_absolute_difference_in_changes_between_members_as_percent_of_their_mean_size": 27.1}, "RPBE against PBEsol": {"on_each_member's_sign": {"agree": 3, "disagree": 0}, "on_each_pair's_order": {"agree": 3, "disagree": 0}, "mean_difference": -0.0843, "mean_absolute_difference_as_percent_of_the_mean_size": 18.2, "mean_absolute_difference_in_changes_between_members_as_percent_of_their_mean_size": 18.7}}}, {"quantity": "Ehrlich–Schwoebel barrier, by a hop, in eV", "methods_and_checks": ["Plane-wave PAW in the DFT code. Sites and paths were searched on a learned potential that was corrected to each member's first method, and were converged in every semilocal one, while any hybrid's values are single points. The steps lie only four to six rows apart, and wider terraces weren't tried. That, the slab's thinness and its k-mesh can each move a small value by a large part of itself. An Ehrlich–Schwoebel barrier is the descent's saddle less that of the terrace's hop. Against 5 measured barriers along steps, r²SCAN+rVV10's median error is 35% (0.27 eV), and against 10 measured Ehrlich–Schwoebel barriers it is 0.15 eV (120% of their mean size), with 0.68 eV the worst. PBEsol's are 39% and 136%, and RPBE's 30% and 98%. Always guessing the median measured value would err by 18% and 0.05 eV (44%), so both miss our marks. It was noticed afterwards that one measured descent probably counts from a trap at the step's brink. Counted so, r²SCAN+rVV10's median error falls to 0.10 eV (85%), which still misses. Real steps have kinks, at which descent can be easier."], "members": [{"member": "a B step (with a triangular microfacet) of Pd(111)", "note": "Its own record lists a doubt.", "PBEsol": 0.55, "r²SCAN+rVV10": 0.554, "RPBE": 0.408}, {"member": "a close-packed step of Pd(100)", "note": "Its own record lists a doubt.", "PBEsol": 0.232, "r²SCAN+rVV10": 0.319, "RPBE": 0.191}, {"member": "an A step (with a square microfacet) of Pd(111)", "note": "Its own record lists a doubt.", "PBEsol": 0.402, "r²SCAN+rVV10": 0.466, "RPBE": 0.322}], "agreement": {"margin": 0.02, "all methods": {"on_each_member's_sign": {"agree": 3, "disagree": 0}, "on_each_pair's_order": {"agree": 3, "disagree": 0}}, "r²SCAN+rVV10 against PBEsol": {"on_each_member's_sign": {"agree": 3, "disagree": 0}, "on_each_pair's_order": {"agree": 3, "disagree": 0}, "mean_difference": 0.0517, "mean_absolute_difference_as_percent_of_the_mean_size": 13.1, "mean_absolute_difference_in_changes_between_members_as_percent_of_their_mean_size": 26.1}, "RPBE against PBEsol": {"on_each_member's_sign": {"agree": 3, "disagree": 0}, "on_each_pair's_order": {"agree": 3, "disagree": 0}, "mean_difference": -0.0877, "mean_absolute_difference_as_percent_of_the_mean_size": 22.2, "mean_absolute_difference_in_changes_between_members_as_percent_of_their_mean_size": 31.8}}}, {"quantity": "Ehrlich–Schwoebel barrier, by exchange, in eV", "methods_and_checks": ["Plane-wave PAW in the DFT code. Sites and paths were searched on a learned potential that was corrected to each member's first method, and were converged in every semilocal one, while any hybrid's values are single points. The steps lie only four to six rows apart, and wider terraces weren't tried. That, the slab's thinness and its k-mesh can each move a small value by a large part of itself. An Ehrlich–Schwoebel barrier is the descent's saddle less that of the terrace's hop. Against 5 measured barriers along steps, r²SCAN+rVV10's median error is 35% (0.27 eV), and against 10 measured Ehrlich–Schwoebel barriers it is 0.15 eV (120% of their mean size), with 0.68 eV the worst. PBEsol's are 39% and 136%, and RPBE's 30% and 98%. Always guessing the median measured value would err by 18% and 0.05 eV (44%), so both miss our marks. It was noticed afterwards that one measured descent probably counts from a trap at the step's brink. Counted so, r²SCAN+rVV10's median error falls to 0.10 eV (85%), which still misses. Real steps have kinks, at which descent can be easier."], "members": [{"member": "a B step (with a triangular microfacet) of Pd(111)", "note": "Its own record lists a doubt.", "PBEsol": 0.277, "r²SCAN+rVV10": 0.226, "RPBE": 0.226}, {"member": "a close-packed step of Pd(100)", "note": "Its own record lists a doubt.", "PBEsol": 0.086, "r²SCAN+rVV10": 0.058, "RPBE": 0.088}, {"member": "an A step (with a square microfacet) of Pd(111)", "note": "Its own record lists a doubt.", "PBEsol": 0.37, "r²SCAN+rVV10": 0.352, "RPBE": 0.326}], "agreement": {"margin": 0.02, "all methods": {"on_each_member's_sign": {"agree": 3, "disagree": 0}, "on_each_pair's_order": {"agree": 3, "disagree": 0}}, "r²SCAN+rVV10 against PBEsol": {"on_each_member's_sign": {"agree": 3, "disagree": 0}, "on_each_pair's_order": {"agree": 3, "disagree": 0}, "mean_difference": -0.0323, "mean_absolute_difference_as_percent_of_the_mean_size": 13.2, "mean_absolute_difference_in_changes_between_members_as_percent_of_their_mean_size": 11.6}, "RPBE against PBEsol": {"on_each_member's_sign": {"agree": 3, "disagree": 0}, "on_each_pair's_order": {"agree": 3, "disagree": 0}, "mean_difference": -0.031, "mean_absolute_difference_as_percent_of_the_mean_size": 13.2, "mean_absolute_difference_in_changes_between_members_as_percent_of_their_mean_size": 18.7}}}, {"quantity": "energy at the step's foot, from the terrace, in eV", "methods_and_checks": ["Plane-wave PAW in the DFT code. Sites and paths were searched on a learned potential that was corrected to each member's first method, and were converged in every semilocal one, while any hybrid's values are single points. The steps lie only four to six rows apart, and wider terraces weren't tried. That, the slab's thinness and its k-mesh can each move a small value by a large part of itself. It is negative where the step's foot binds the adatom more strongly than the terrace does. It wasn't checked against measurements."], "members": [{"member": "a B step (with a triangular microfacet) of Pd(111)", "note": "Its own record lists a doubt.", "PBEsol": -0.728, "r²SCAN+rVV10": -0.757, "RPBE": -0.552}, {"member": "a close-packed step of Pd(100)", "note": "Its own record lists a doubt.", "PBEsol": -0.329, "r²SCAN+rVV10": -0.333, "RPBE": -0.248}, {"member": "an A step (with a square microfacet) of Pd(111)", "note": "Its own record lists a doubt.", "PBEsol": -0.796, "r²SCAN+rVV10": -0.793, "RPBE": -0.62}], "agreement": {"margin": 0.02, "all methods": {"on_each_member's_sign": {"agree": 3, "disagree": 0}, "on_each_pair's_order": {"agree": 3, "disagree": 0}}, "r²SCAN+rVV10 against PBEsol": {"on_each_member's_sign": {"agree": 3, "disagree": 0}, "on_each_pair's_order": {"agree": 3, "disagree": 0}, "mean_difference": -0.01, "mean_absolute_difference_as_percent_of_the_mean_size": 1.9, "mean_absolute_difference_in_changes_between_members_as_percent_of_their_mean_size": 6.9}, "RPBE against PBEsol": {"on_each_member's_sign": {"agree": 3, "disagree": 0}, "on_each_pair's_order": {"agree": 3, "disagree": 0}, "mean_difference": 0.144, "mean_absolute_difference_as_percent_of_the_mean_size": 23.4, "mean_absolute_difference_in_changes_between_members_as_percent_of_their_mean_size": 20.3}}}, {"quantity": "adsorption energy at the step's foot, in eV", "methods_and_checks": ["Plane-wave PAW in the DFT code. Sites and paths were searched on a learned potential that was corrected to each member's first method, and were converged in every semilocal one, while any hybrid's values are single points. The steps lie only four to six rows apart, and wider terraces weren't tried. That, the slab's thinness and its k-mesh can each move a small value by a large part of itself. An adsorption energy is from the clean slab and the free atom, and is negative where the atom binds. Against 26 measured adsorption energies of metal atoms, nearly all on metals, r²SCAN+rVV10's median error is 26% (0.53 eV; always guessing the measured median gives 15%), and it binds too strongly in 21. That misses our mark of 10%."], "members": [{"member": "a B step (with a triangular microfacet) of Pd(111)", "note": "Its own record lists a doubt.", "PBEsol": -3.978, "r²SCAN+rVV10": -4.017, "RPBE": -2.952}, {"member": "a close-packed step of Pd(100)", "note": "Its own record lists a doubt.", "PBEsol": -4.074, "r²SCAN+rVV10": -4.101, "RPBE": -3.04}, {"member": "an A step (with a square microfacet) of Pd(111)", "note": "Its own record lists a doubt.", "PBEsol": -4.064, "r²SCAN+rVV10": -4.088, "RPBE": -3.038}], "agreement": {"margin": 0.02, "all methods": {"on_each_member's_sign": {"agree": 3, "disagree": 0}, "on_each_pair's_order": {"agree": 2, "disagree": 0, "too_close_to_tell": 1}}, "r²SCAN+rVV10 against PBEsol": {"on_each_member's_sign": {"agree": 3, "disagree": 0}, "on_each_pair's_order": {"agree": 2, "disagree": 0, "too_close_to_tell": 1}, "mean_difference": -0.03, "mean_absolute_difference_as_percent_of_the_mean_size": 0.7, "mean_absolute_difference_in_changes_between_members_as_percent_of_their_mean_size": 15.6}, "RPBE against PBEsol": {"on_each_member's_sign": {"agree": 3, "disagree": 0}, "on_each_pair's_order": {"agree": 2, "disagree": 0, "too_close_to_tell": 1}, "mean_difference": 1.03, "mean_absolute_difference_as_percent_of_the_mean_size": 25.5, "mean_absolute_difference_in_changes_between_members_as_percent_of_their_mean_size": 8.3}}}]}